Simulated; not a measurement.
{"formula": "CsDyS2", "space_group": "R-3m", "property": "electronic permittivity and Born charges", "method": {"name": "HSE06 perturbation theory, with the ions held, on the structure from r²SCAN+rVV10", "program": "our DFT code", "known_error": "In our tests of HSE06 on 19 crystals without moments, the electronic permittivity was typically 2% from the measured one, and at worst 35% too low, but no tested crystal had 4f in the core."}, "notes": ["The indices and the reflectance, at normal incidence, hold well below the gap and above the vibrations, and the polarisability is by Clausius and Mossotti's relation. A single permittivity is a mean over directions, and the single index and the reflectance follow from the mean electronic permittivity. The principal indices are listed lowest first, and the birefringence is their spread.", "Tensors have x along a and y in the plane of a and b, and a Born tensor is that of the atom at its site's listed position, with a row for each direction of the field.", "The structure's stability wasn't tested in HSE06.", "The remaining notes are on the crystal's structure and ground state.", "Dy is calculated as trivalent, with its 4f electrons held in the core, so their moment and levels are left out. Its PAW file is pslibrary's, regenerated with an added f projector that was set by agreement with VASP.", "The gap in r²SCAN+rVV10 is usually too narrow, but the 4f levels that are left out, above all Pr's and Tb's, can really lie inside a wide gap, and make the real one narrower still."], "caution": "Some of these results are doubtful; see the notes after them.", "values": {"electronic_permittivity": 4.52, "refractive_index": 2.13, "principal_refractive_indices": [2.05, 2.163, 2.163], "birefringence": 0.112, "reflectance_below_the_gap": 0.13, "electronic_polarisability_Å3_per_formula_unit": 14.7, "electronic_permittivity_tensor": [[4.68, 0, 0], [0, 4.68, 0], [0, 0, 4.2]], "born_charges_e": [{"site": "Cs", "mean": 1.44, "tensor": [[1.09, 0, 0], [0, 1.09, 0], [0, 0, 2.14]]}, {"site": "Dy", "mean": 3.51, "tensor": [[4.21, 0, 0], [0, 4.21, 0], [0, 0, 2.09]]}, {"site": "S", "mean": -2.47, "tensor": [[-2.65, 0, 0], [0, -2.65, 0], [0, 0, -2.12]]}]}, "structure": {"cell": {"a": 4.052, "c": 24.061}, "sites": [["Cs", "3a", 0, 0, 0], ["Dy", "3b", 0, 0, 0.5], ["S", "6c", 0, 0, 0.2276]], "relaxed_in": "r²SCAN+rVV10", "starting_structure": "a calculated one from the Materials Project"}, "ground_state": {"method": "r²SCAN+rVV10", "program": "our DFT code", "energy_above_hull_meV_per_atom": 0, "magnetic_order_without_4f_moments": "none"}, "notes_on_the_results": {"notes": ["The field's k-mesh was a little too coarse. So HSE06's response is corrected by two thirds of the change that r²SCAN shows from that mesh to a converged one, since HSE06's electronic permittivity changed by about that share in our tests. Uncorrected, the mean electronic permittivity is 4.44."]}, "run_times": {"this_property": ["Our DFT code, HSE06 single point (4 atoms, 49 k-points): 18 s on 16 vCPUs (Intel Xeon).", "Our DFT code, HSE06 DFPT permittivity and Born charges with their ground state (4 atoms, 49 k-points): 4.0 min on 16 vCPUs (Intel Xeon).", "Our DFT code, r²SCAN DFPT permittivity and Born charges with their ground state, 2 runs (4 atoms): 15 s (49 k-points) and 2.0 min (196 k-points, 256-point k-mesh for the field's response in a reduced basis, 672-point k-mesh for the sum of the electric susceptibility) on 4 vCPUs (AMD EPYC).", "Together these used 79 vCPU-minutes."]}}